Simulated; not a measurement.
{"formula": "ZnInGaO4", "space_group": "R3m", "property": "point defect", "of": {"defect": "Er on Ga's site"}, "method": {"name": "HSE06 supercell at one k-point, with the atoms relaxed from where r²SCAN left them after a search in PBEsol, and corrected for its size, with r²SCAN's changes of energy in a larger supercell of 175 atoms, with the 4f electrons of Er held in the core, as many as Er³⁺ has", "program": "VASP 6.6.1, with our DFT code for the band gap and the permittivities, and pydefect 0.10.1 for the correction", "known_error": "This sort of defect wasn't checked systematically, but donors' levels deeper than 0.1 eV were 0.3 eV from measured ones on average, and anion vacancies' 0.5 eV; any level at which the 4f shell of Er gains or loses an electron is missing, and so is any charge that needs one; those tests had no larger supercell and no relaxation in the hybrid. This method failed a later check on impurities of many sorts, though it would have passed without the cases in Ge. It missed 11 of 52 measured levels, and we allowed at most a fifth. With each missed one put at a band edge, it was off by 17% of the gap on average, and a guess of mid-gap by 24%. That leaves out 54 more, which it hadn't settled or hadn't been run for. Of the 33 in hosts other than Ge it missed 2, and was off by 9%, against that guess's 24%."}, "notes": ["Charges from +2 to −2 were calculated, in a supercell of 63 atoms whose images lie 9.9 Å apart. There, at one mean-value k-point, away from Γ, VASP relaxed 21 defect structures with PBEsol, and then, with r²SCAN, the best at each charge that the defect held. A relaxation stops, often at its first step in the second functional, once it is predicted to gain under 4 meV more in the first or 8 meV in the second, and that gain is counted. One that runs out of steps may have up to 50 meV left. The size correction (after Kumagai and Oba) uses a static permittivity of 9.4 to 13.0 by axis.", "The 4f electrons of Er are held in the core, so any band edge, level or trapping that they would bring is left out.", "An electron that might trap itself beside it wasn't sought. Only the nearest neighbours are listed, so longer bonds may be left out.", "The remaining notes are on the crystal's structure and ground state.", "The gap of an oxide of Zn, Cd, In or tetravalent Sn in r²SCAN is often half the real one."], "caution": "Some of these results are doubtful; see the notes after them.", "structure": {"cell": {"a": 3.311, "c": 25.764}, "sites": [["Zn", "3a", 0, 0, 0], ["In", "3a", 0, 0, 0.2157], ["Ga", "3a", 0, 0, 0.4316], ["O", "3a", 0, 0, 0.0977], ["O", "3a", 0, 0, 0.3553], ["O", "3a", 0, 0, 0.5074], ["O", "3a", 0, 0, 0.9235]], "relaxed_in": "r²SCAN", "starting_structure": "a calculated one from the Materials Project"}, "values": {"host_band_gap_eV": 3.03, "stable_charges": [0], "further_charges_may_be_stable": true, "transition_levels": []}, "ground_state": {"method": "r²SCAN", "program": "our DFT code", "energy_above_hull_meV_per_atom": 22, "magnetic_order": "none"}, "notes_on_the_results": {"notes": ["VASP then relaxed the perfect cell and three of the defect's structures in HSE06, on the same lattice. The perfect cell's atoms moved by up to 0.02 Å, which gained 0.02 eV, and the defect's structures were given the same moves beforehand. The valence-band top is the perfect cell's highest level, moved by r²SCAN's step from its k-point to the true top. The gap of 3.03 eV is HSE06's by our DFT code on r²SCAN's structure, plus the 0.02 eV by which relaxing widened it at the cell's k-point.", "The study in r²SCAN has these doubts. A hole traps itself beside it by 0.25 eV, and in the perfect crystal by perhaps 0.25 eV, so the defect hardly binds it, and the energy and levels at a charge of +1 aren't counted. The hybrid started only from its structures, so a level beside a charge of +1 isn't settled here either.", "With r²SCAN, VASP also relaxed the states that are stable or nearly so in a larger supercell, of 175 atoms whose images lie 12.8 Å apart, and corrected them likewise. That changed their energies by −0.03 eV at +1 and −0.10 eV at 0. HSE06 wasn't run in that cell, and its energies at those charges are given the same changes.", "The defect is neutral at every Fermi level, with no level found in the gap. No positive state was found to be stable in the gap (though the crossing (+1/0) lies only 0.13 eV inside the valence band). No negative state was found to be stable in the gap.", "Counting from the valence-band top, the study from r²SCAN's energies, in HSE06's gap of 3.01 eV on r²SCAN's structure, has (+1/0) at 0.25 eV. That study's energy at a charge of +1 isn't plain r²SCAN's, whose self-interaction tends to spread a carrier. The trapped hole's energy is taken from its orbital, as calculated in the same structure without that carrier. Not all of that study's levels are settled.", "At a charge of 0, it has 5 O at 2.08 to 2.17 Å, where Ga had 5 O at 1.91 to 1.97 Å.", "The defect's own relaxation in HSE06 gained 0.07 eV at +2, 0.02 eV at +1 and 0.02 eV at 0.", "HSE06 often makes so wide a gap too narrow, by a few tenths of an eV or, in the widest, by over 2 eV, so levels may lie further from one edge or both than is given, and one just inside the true gap may be missed.", "The functionals r²SCAN and HSE06 agree that this defect stays neutral, with no donor or acceptor level. Further charges may be stable in HSE06. The defect has no settled list of charges in DD-RSH-CAM. No level has a value in two of them. These results aren't independent: each hybrid starts from r²SCAN's structures and spins and tries no other charge, and r²SCAN takes HSE06's band edges.", "Across a series of dopants on Ga's site in this crystal, r²SCAN and HSE06 agree on the trend of the levels that both give as values. Among 9 dopants, 36 pairs of those levels have the same charges and lie at least 5% of the gap apart in some functional, and both put 36 of these pairs in the same order. That leaves out any level that one of them doesn't settle, on which they may agree less. On whether a dopant can turn positive, negative, both or neither anywhere in the gap, they agree for 14 of the 14 whose stable charges both give. DD-RSH-CAM has too few of those levels to be compared."]}, "run_times": {"this_property": ["Our DFT code, r²SCAN single point (7 atoms, 121 k-points): 4 s on 4 vCPUs (AMD EPYC).", "Our DFT code, HSE06 single point with band energies (7 atoms, 121 k-points, bands at 3 k-points): 31 s on 16 vCPUs (AMD EPYC).", "Our DFT code, r²SCAN single point with band energies (7 atoms, 432 k-points, bands at 4 k-points): 5 s on 4 vCPUs (AMD EPYC).", "Our DFT code, r²SCAN DFPT Γ-point phonons, permittivity and Born charges with their ground state (7 atoms, 256 k-points, further k-points of its own for the field's response): 15 s on 16 vCPUs (AMD EPYC).", "pydefect, finite-size charge corrections, 26 runs: 1 to 8 s each on 4 vCPUs (AMD EPYC), summing to 64 s.", "Its runs, timed or not, include those on the perfect crystal, and the semilocal search for the defect's structures."]}}